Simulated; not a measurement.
{"material": "amorphous Ta₇₆Ba₁₇Ti₇ oxide", "family": "optical oxide films and glasses", "design": {"base": "Ta", "second": "Ti", "second_percent": 7, "third": "Ba", "third_percent": 17, "fourth": null, "fourth_percent": 0}, "nominal_atomic_percent": {"Ba": 5.3, "O": 68.85, "Ta": 23.68, "Ti": 2.18}, "method": "One cell of this glass, which learned potentials quenched from the melt and DFT then relaxed. One cell's values scatter about the glass's. Springs kept the hot anions from pairing. So fast a quench leaves more disorder than a real glass has, and the composition may really crystallise or unmix. VASP then calculated the cells in r²SCAN+rVV10 at one k-point, without spin. A cell counts as relaxed if no force is over 0.15 eV/Å. A learned potential proposes how the ions follow a strain or a field, and directions in which it slides are pinned. That can leave one cell's modulus a fifth too high. The moduli are Voigt's averages, an upper bound. Neighbours are counted within 1.32 times the cation's usual distance to its three nearest anions, and their means are over the cations. The mean bond length averages each kind of bond's median. The formation energy is from the elements' crystals and molecules, whose runs had their own cutoff and k-meshes, with no correction. The electrons' responses are plain r²SCAN's. The spectrum is of independent electrons on a finer mesh, with the empty bands raised by HSE06's shift. Tauc's line is fitted where α is 30,000 to 200,000 per cm, and no gap is given where it ends well below the cells' lowest transitions. The index is at 633 nm, from ε∞ in a finite field, with that spectrum's dispersion.", "check_against_measurements": {"summary": "Against measurements on dense films and bulk glasses of oxides and oxynitrides, this method's mean error, and its root-mean-square error in a change, were: density 1% low and 5% (45 cases); Young's modulus 18% low and 21% (29 cases); index 1% high and 3% (34 cases); dielectric constant κ 3% low and 37% (76 cases); Tauc gap 13% low and 23% (31 cases, and 1 with no value). Over amorphous materials of all sorts, they were 1% high and 2% for 50 bond lengths, and 1% high and 13% for 53 coordination numbers. No formation energy or thermal conductivity was compared.", "properties": {"density": {"bar": "met", "least_change_taken_as_resolved": "12%"}, "Young's modulus": {"bar": "missed, with an error in a change of 21% (23% among films), against a bar of 11% and 64% for predicting no change", "least_change_taken_as_resolved": "26%"}, "refractive index": {"bar": "missed, with an error in a change of 4.1% among films, against a bar of 3.5% and 19% for predicting no change", "least_change_taken_as_resolved": "7%"}, "dielectric constant κ": {"bar": "missed, with an error in a change of 37% (45% among films), against a bar of 15% and 90% for predicting no change", "least_change_taken_as_resolved": "57%"}, "Tauc gap": {"bar": "missed, with an error in a change of 23%, against a bar of 9% and 39% for predicting no change", "least_change_taken_as_resolved": "26%"}, "mean bond length": {"bar": "missed, with an error in a change of 2.7% among films, against a bar of 2% and 22% for predicting no change", "least_change_taken_as_resolved": "4%"}, "mean coordination number": {"bar": "missed, with an error in a change of 13% (15% among films), against a bar of 10% and 69% for predicting no change", "least_change_taken_as_resolved": "17%"}}}, "atoms_in_the_cell": {"Ba": 6, "O": 70, "Ta": 24, "Ti": 2}, "density_g_per_cm3": 7.018, "youngs_modulus_gpa": 94.314, "mean_coordination": 6.031, "mean_bond_length_angstrom": 2.159, "formation_energy_ev_per_atom": -3.161, "bulk_modulus_gpa": 64.506, "shear_modulus_gpa": 37.536, "failures": [], "structure_from_the_learned_potential": {"cubic_cell_side_angstrom": 11.527, "positions_angstrom": {"Ba": [[2.884, 8.796, 5.083], [7.44, 9.996, 6.555], [6.193, 4.819, 4.444], [3.0, 2.125, 8.241], [10.029, 4.422, 2.523], [7.034, 8.002, 2.022]], "O": [[3.244, 5.894, 8.572], [0.575, 3.777, 4.078], [1.026, 10.188, 6.146], [8.309, 6.122, 3.475], [9.959, 3.584, 6.723], [9.68, 0.558, 5.642], [5.349, 8.138, 0.099], [11.045, 3.752, 11.232], [11.077, 1.005, 1.11], [2.206, 10.6, 3.218], [0.26, 8.453, 8.217], [7.228, 4.211, 7.037], [10.967, 6.137, 4.584], [10.64, 8.833, 11.089], [2.238, 6.151, 3.767], [6.958, 0.485, 4.969], [5.671, 1.042, 8.883], [9.021, 2.165, 0.411], [4.293, 2.5, 1.272], [1.461, 7.332, 1.579], [4.919, 6.584, 6.03], [5.06, 3.84, 8.747], [3.132, 8.248, 7.567], [10.634, 6.453, 0.446], [4.514, 5.742, 2.457], [0.136, 9.951, 1.748], [10.251, 2.268, 9.089], [9.28, 9.539, 8.56], [3.444, 6.341, 11.52], [3.055, 1.557, 5.235], [8.11, 1.573, 7.468], [2.991, 3.751, 10.44], [7.018, 10.4, 10.126], [0.481, 1.135, 4.015], [5.298, 2.205, 6.567], [8.758, 6.401, 6.175], [0.423, 5.885, 9.482], [8.729, 2.777, 4.066], [1.325, 6.557, 6.602], [4.604, 9.027, 2.95], [6.447, 1.535, 11.481], [10.744, 11.508, 7.904], [3.7, 1.102, 10.682], [0.509, 1.925, 6.741], [10.046, 8.883, 5.807], [5.799, 4.541, 11.249], [8.667, 4.823, 11.51], [2.042, 1.056, 1.566], [4.621, 0.386, 3.246], [7.945, 8.073, 10.601], [8.513, 10.092, 0.863], [5.647, 2.429, 3.807], [10.187, 7.913, 2.751], [2.852, 9.682, 0.712], [2.194, 8.105, 9.984], [2.192, 4.078, 1.399], [7.86, 8.598, 4.382], [7.498, 3.093, 9.602], [4.534, 9.849, 10.084], [2.095, 4.015, 6.032], [5.447, 6.665, 9.505], [6.91, 3.267, 1.801], [5.963, 8.521, 8.052], [7.582, 0.724, 2.332], [5.196, 11.264, 0.997], [9.759, 0.042, 10.737], [4.735, 10.829, 5.885], [9.883, 0.028, 2.972], [9.31, 5.495, 8.94], [1.141, 1.76, 10.613]], "Ta": [[4.416, 5.012, 10.089], [11.316, 8.139, 1.31], [5.782, 1.668, 2.069], [9.135, 9.68, 10.37], [2.855, 5.808, 1.786], [2.681, 2.413, 0.306], [10.811, 1.866, 10.806], [11.088, 9.784, 7.078], [5.384, 0.169, 10.53], [6.225, 8.574, 10.003], [1.119, 5.449, 5.049], [4.956, 0.944, 5.149], [1.378, 2.399, 5.188], [10.365, 5.346, 10.512], [6.588, 2.632, 7.999], [9.117, 0.28, 1.211], [4.593, 7.15, 7.7], [8.586, 1.007, 4.181], [7.398, 3.439, 11.477], [1.522, 7.082, 8.49], [3.84, 10.446, 2.192], [9.248, 7.386, 4.556], [10.06, 1.651, 7.252], [0.681, 0.098, 2.488]], "Ti": [[8.889, 4.955, 7.228], [3.492, 8.476, 11.133]]}}, "structure_relaxed_by_dft": {"cubic_cell_side_angstrom": 11.473, "positions_angstrom": {"Ba": [[2.887, 8.802, 5.043], [7.341, 9.808, 6.501], [6.218, 4.789, 4.496], [2.973, 2.123, 8.176], [9.909, 4.255, 2.55], [6.924, 7.896, 1.914]], "O": [[3.158, 5.868, 8.535], [0.643, 3.778, 3.958], [0.978, 10.26, 6.011], [8.266, 6.11, 3.383], [9.949, 3.671, 6.794], [9.686, 0.135, 5.813], [5.008, 8.198, 0.07], [11.025, 3.713, 11.021], [11.038, 1.047, 1.15], [2.188, 10.486, 3.185], [0.29, 8.615, 8.13], [7.211, 4.297, 7.021], [10.772, 5.971, 4.653], [10.381, 8.555, 11.092], [2.04, 6.231, 3.687], [6.971, 0.383, 4.957], [5.725, 1.131, 8.82], [9.034, 2.162, 0.389], [4.295, 2.508, 1.316], [1.744, 7.491, 1.395], [4.819, 6.581, 5.943], [5.03, 3.85, 8.674], [3.083, 8.254, 7.544], [10.91, 6.229, 0.64], [4.431, 5.495, 2.575], [0.173, 9.92, 1.519], [10.128, 2.25, 9.028], [9.218, 9.531, 8.499], [3.403, 6.093, 0.098], [3.092, 1.588, 5.16], [8.096, 1.645, 7.296], [2.938, 3.722, 10.387], [7.039, 10.408, 10.105], [0.451, 1.128, 3.966], [5.312, 2.234, 6.503], [8.591, 6.468, 6.135], [0.384, 5.999, 9.418], [9.003, 2.498, 4.323], [1.265, 6.588, 6.554], [4.51, 8.932, 2.782], [6.51, 1.609, 0.007], [10.826, 0.086, 8.013], [3.74, 1.173, 10.622], [0.466, 1.925, 6.603], [10.018, 8.781, 5.744], [5.787, 4.522, 11.181], [8.681, 4.893, 0.053], [2.098, 0.978, 1.563], [4.638, 0.383, 3.209], [7.69, 8.076, 10.565], [8.444, 10.023, 0.907], [5.73, 2.4, 3.816], [10.318, 7.881, 2.792], [2.867, 9.846, 0.555], [2.214, 8.054, 10.009], [2.1, 3.951, 1.449], [7.834, 8.623, 4.223], [7.516, 3.134, 9.551], [4.628, 10.076, 9.817], [2.02, 4.021, 6.02], [5.319, 6.666, 9.502], [6.973, 3.306, 1.838], [5.858, 8.444, 7.995], [7.664, 0.756, 2.408], [5.257, 11.272, 0.979], [9.74, 11.44, 10.725], [4.712, 10.766, 5.851], [9.927, 11.306, 2.977], [9.254, 5.562, 8.959], [1.142, 1.69, 10.581]], "Ta": [[4.359, 4.983, 10.039], [11.307, 8.074, 1.263], [5.82, 1.67, 2.043], [8.953, 9.597, 10.308], [2.791, 5.64, 1.899], [2.682, 2.363, 0.3], [10.75, 1.793, 10.725], [10.968, 9.926, 6.949], [5.424, 0.232, 10.448], [5.947, 8.629, 9.947], [1.033, 5.429, 5.043], [4.999, 0.941, 5.107], [1.404, 2.392, 5.078], [10.363, 5.362, 10.516], [6.596, 2.686, 7.94], [9.119, 0.241, 1.238], [4.498, 7.076, 7.651], [8.69, 0.749, 4.278], [7.403, 3.48, 11.434], [1.465, 7.191, 8.411], [3.813, 10.44, 2.09], [9.189, 7.373, 4.51], [10.041, 1.676, 7.217], [0.696, 0.045, 2.461]], "Ti": [[8.867, 5.048, 7.245], [3.084, 8.119, 0.038]]}}, "run_times": ["melt and quench on the learned potential PET-MAD-S 1.6 (with VASP's single points, to correct its pressure), 6 runs (100 to 103 atoms): 7,973 to 13,370 s each on 4 vCPUs (AMD EPYC).", "r²SCAN+rVV10 relaxation in VASP, 6 runs (100 to 103 atoms): 674 to 5,387 s each on 16 vCPUs (AMD EPYC, Intel Xeon).", "r²SCAN response to a field in VASP, 3 runs (100 to 103 atoms): 1,494 to 4,579 s each on 16 vCPUs (AMD EPYC, Intel Xeon).", "r²SCAN+rVV10 force constants in VASP, 3 runs (100 to 103 atoms): 963 to 1,302 s each on 16 vCPUs (AMD EPYC).", "r²SCAN+rVV10 elastic constants in VASP, 5 runs (100 to 103 atoms): 1,063 to 1,698 s each on 16 vCPUs (AMD EPYC, Intel Xeon).", "HSE06 levels in VASP, 3 runs (100 to 103 atoms): 345 to 603 s each on 16 vCPUs (AMD EPYC).", "r²SCAN optical spectrum in VASP, 3 runs (100 to 103 atoms): 1,007 to 1,319 s each on 16 vCPUs (AMD EPYC, Intel Xeon)."]}